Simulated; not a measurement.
{"formula": "PaN", "space_group": "Fm-3m", "property": "relaxed structure and formation energy", "method": {"name": "r²SCAN", "program": "dft", "known_error": "On compounds of Pa to Cm in our tests, with or without rVV10, it missed over 50 measured formation enthalpies by 0.07 to 0.08 eV per atom and 147 volumes by 2.2% on average."}, "notes": ["A learned potential took the relaxation's first steps, and DFT finished it. No distortion of lower symmetry was looked for, except any that an order of spins or orbitals brings, so the crystal may be unstable against one.", "The values with spin–orbit coupling rest on a further run, with no atom moved. All the others leave it out. With Pa to Cm we haven't tested the coupling's effect on the formation energy against measurement, and it can differ much between functionals and between programs.", "The hull is built from a list of measured and predicted phases of these elements, in the same method. Most of those were relaxed by a learned potential and then loosely by DFT, which in a few left the potential's cell as it was.", "In our tests the cohesive energies of Th to Cm missed by up to 1 eV per atom.", "The states at the Fermi level are averaged over about 0.1 eV.", "The formation energy is relative to tetragonal Pa and N₂ molecules.", "Our list of phases has no other structure of this formula, so none was compared.", "Few compounds of Pa have been made, so a missing competing phase is likelier than usual.", "Protactinium has no stable isotope, so this crystal is radioactive.", "DFT can miss strong correlation in the 5f bands of protactinium, so the real states at the Fermi level may be quite different."], "values": {"formation_energy_eV_per_atom": -1.785, "energy_above_hull_meV_per_atom": 0, "cohesive_energy_eV_per_atom": 7.37, "band_gap_eV": 0.0, "states_at_fermi_level_per_eV_per_atom": 0.55, "unenhanced_sommerfeld_coefficient_mJ_per_K2_per_mol_of_atoms": 1.3, "density_g_per_cm3": 13.46, "volume_Å3_per_atom": 15.12, "magnetic_order": "none", "formation_energy_with_spin_orbit_eV_per_atom": -1.805, "band_gap_with_spin_orbit_eV": 0.0, "states_at_fermi_level_with_spin_orbit_per_eV_per_atom": 0.56, "dimensions_of_bonding": 3, "is_polar": false, "nearest_neighbours_Å": {"Pa–N": 2.47}, "neighbours": {"Pa": "6 N at 2.47 Å and 12 Pa at 3.50 Å [PaN₆ octahedron]", "N": "6 Pa at 2.47 Å"}, "lowest_mixture_of_other_formulas": [{"formula": "Pa2N3", "space_group": "Ia-3", "share_of_atoms": 0.833, "formation_energy_eV_per_atom": -1.949, "structure_is_by_analogy": true}, {"formula": "Pa", "share_of_atoms": 0.167}], "energy_above_that_mixture_meV_per_atom": -160}, "structure": {"cell": {"a": 4.945}, "sites": [["Pa", "4a", 0, 0, 0], ["N", "4b", 0.5, 0.5, 0.5]], "relaxed_in": "r²SCAN", "before_relaxation": {"source": "a calculated one from the Materials Project", "space_group": "Fm-3m", "cell": {"a": 4.946}, "sites": [["Pa", "4a", 0, 0, 0], ["N", "4b", 0.5, 0.5, 0.5]]}}, "notes_on_the_results": {"notes": ["Through its 6 N, Pa shares edges with 12 Pa, and corners with 6 Pa (Pa–N–Pa 180°).", "The relaxed crystal is itself among the listed phases, one from the Materials Project, and the Materials Project or the COD lists a sample in its space group.", "No lower state came from starting with parallel or opposed spins."]}, "run_times": {"relaxation_and_ground_state": ["r²SCAN single point, 7 runs: from 2 s (2 atoms, 12×12×12 k-mesh, light settings) to 23 s (4 atoms, 864 k-points, spin-polarised, light settings) on 4 vCPUs (AMD EPYC), summing to 57 s.", "r²SCAN relaxation, 2 runs (2 atoms): 9 s (19×19×19 k-mesh, 2 steps) and 10 s (14×14×14 k-mesh, 4 steps) on 4 vCPUs (AMD EPYC).", "r²SCAN single point with band energies (2 atoms, 11×11×11 k-mesh, bands at 232 k-points): 3 s on 4 vCPUs (AMD EPYC).", "r²SCAN single point with density of states (2 atoms, 17×17×17 k-mesh): 5 s on 4 vCPUs (AMD EPYC).", "r²SCAN+SOC single point with density of states (2 atoms, 17×17×17 k-mesh): 21 s on 4 vCPUs (AMD EPYC).", "Together these used 7.0 vCPU-minutes."]}}